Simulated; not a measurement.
{"series": "Grain boundaries in Fe (bcc): symmetric tilt about [1-10]", "what_changes": "the tilt angle, which is 0° on (001)", "about": "These values are gathered from the members' own records, and the series may have further members that aren't given here. A pair of members is compared in the methods that have both. The methods disagree on it if two put it in opposite orders, each by more than any stated margin, and it's otherwise too close to tell if one is within that margin. Signs are counted likewise. A percentage is null where the mean size is within the margin. Agreement between methods doesn't show that they're right.", "quantities": [{"quantity": "the boundary's energy, in J/m²", "methods_and_checks": ["DFT at 0 K in the DFT code, on the lowest form that a search with potentials found, but for any that was set aside. The parted faces keep the boundary's repeat, with no larger reconstruction, and may keep part of the boundary. This sort missed its lab check, of clean boundaries in metals. The median of three of our higher-energy boundaries stood for a polycrystal. The energies were measured hot, and ours are at 0 K. Works of separation are unchecked."], "members": [{"member": "26.5°, Σ19 (116)[1-10] symmetric tilt boundary", "note": "r²SCAN gives bulk iron a moment of 2.65 μB, where our other three methods give 2.0 to 2.2, so it's the outlier in magnetism, though it's the main method here.", "r²SCAN": 1.376, "PBEsol": 1.767, "RPBE": 1.447}, {"member": "38.9°, Σ9 (114)[1-10] symmetric tilt boundary", "note": "r²SCAN gives bulk iron a moment of 2.65 μB, where our other three methods give 2.0 to 2.2, so it's the outlier in magnetism, though it's the main method here.", "r²SCAN": 1.486, "PBEsol": 1.666, "RPBE": 1.428}, {"member": "50.5°, Σ11 (113)[1-10] symmetric tilt boundary", "note": "r²SCAN gives bulk iron a moment of 2.65 μB, where our other three methods give 2.0 to 2.2, so it's the outlier in magnetism, though it's the main method here.", "r²SCAN": 1.365, "PBEsol": 1.779, "RPBE": 1.433}, {"member": "70.5°, Σ3 (112)[1-10] symmetric tilt boundary", "note": "r²SCAN gives bulk iron a moment of 2.65 μB, where our other three methods give 2.0 to 2.2, so it's the outlier in magnetism, though it's the main method here.", "r²SCAN": 0.229, "PBEsol": 0.545, "RPBE": 0.386}, {"member": "93.4°, Σ17 (334)[1-10] symmetric tilt boundary", "note": "r²SCAN gives bulk iron a moment of 2.65 μB, where our other three methods give 2.0 to 2.2, so it's the outlier in magnetism, though it's the main method here.", "r²SCAN": 1.325, "PBEsol": 1.828, "RPBE": 1.474}, {"member": "109.5°, Σ3 (111)[1-10] symmetric tilt boundary", "note": "r²SCAN gives bulk iron a moment of 2.65 μB, where our other three methods give 2.0 to 2.2, so it's the outlier in magnetism, though it's the main method here. Few or none of the search's random starts led straight to this form, so a lower one may well exist.", "r²SCAN": 1.385, "PBEsol": 1.898, "RPBE": 1.554}, {"member": "129.5°, Σ11 (332)[1-10] symmetric tilt boundary", "note": "r²SCAN gives bulk iron a moment of 2.65 μB, where our other three methods give 2.0 to 2.2, so it's the outlier in magnetism, though it's the main method here.", "r²SCAN": 1.194, "PBEsol": 1.56, "RPBE": 1.351}, {"member": "141.1°, Σ9 (221)[1-10] symmetric tilt boundary", "note": "r²SCAN gives bulk iron a moment of 2.65 μB, where our other three methods give 2.0 to 2.2, so it's the outlier in magnetism, though it's the main method here.", "r²SCAN": 1.382, "PBEsol": 1.937, "RPBE": 1.656}, {"member": "148.4°, Σ27 (552)[1-10] symmetric tilt boundary", "note": "r²SCAN gives bulk iron a moment of 2.65 μB, where our other three methods give 2.0 to 2.2, so it's the outlier in magnetism, though it's the main method here.", "r²SCAN": 1.384, "PBEsol": 1.989, "RPBE": 1.629}], "agreement": {"margin": 0.02, "PBEsol against r²SCAN": {"on_each_member's_sign": {"agree": 9, "disagree": 0}, "on_each_pair's_order": {"agree": 18, "disagree": 8, "too_close_to_tell": 10}, "mean_difference": 0.427, "mean_absolute_difference_as_percent_of_the_mean_size": 34.5, "mean_absolute_difference_in_changes_between_members_as_percent_of_their_mean_size": 49.2}, "RPBE against r²SCAN": {"on_each_member's_sign": {"agree": 9, "disagree": 0}, "on_each_pair's_order": {"agree": 18, "disagree": 6, "too_close_to_tell": 12}, "mean_difference": 0.137, "mean_absolute_difference_as_percent_of_the_mean_size": 12.1, "mean_absolute_difference_in_changes_between_members_as_percent_of_their_mean_size": 36.0}}}, {"quantity": "the work of separation, in J/m²", "methods_and_checks": ["DFT at 0 K in the DFT code, on the lowest form that a search with potentials found, but for any that was set aside. The parted faces keep the boundary's repeat, with no larger reconstruction, and may keep part of the boundary. This sort missed its lab check, of clean boundaries in metals. The median of three of our higher-energy boundaries stood for a polycrystal. The energies were measured hot, and ours are at 0 K. Works of separation are unchecked."], "members": [{"member": "26.5°, Σ19 (116)[1-10] symmetric tilt boundary", "note": "r²SCAN gives bulk iron a moment of 2.65 μB, where our other three methods give 2.0 to 2.2, so it's the outlier in magnetism, though it's the main method here.", "r²SCAN": 3.66, "PBEsol": 4.6, "RPBE": 3.13}, {"member": "38.9°, Σ9 (114)[1-10] symmetric tilt boundary", "note": "r²SCAN gives bulk iron a moment of 2.65 μB, where our other three methods give 2.0 to 2.2, so it's the outlier in magnetism, though it's the main method here.", "r²SCAN": 3.66, "PBEsol": 4.69, "RPBE": 3.19}, {"member": "50.5°, Σ11 (113)[1-10] symmetric tilt boundary", "note": "r²SCAN gives bulk iron a moment of 2.65 μB, where our other three methods give 2.0 to 2.2, so it's the outlier in magnetism, though it's the main method here.", "r²SCAN": 3.8, "PBEsol": 4.64, "RPBE": 3.25}, {"member": "70.5°, Σ3 (112)[1-10] symmetric tilt boundary", "note": "r²SCAN gives bulk iron a moment of 2.65 μB, where our other three methods give 2.0 to 2.2, so it's the outlier in magnetism, though it's the main method here.", "r²SCAN": 4.91, "PBEsol": 5.74, "RPBE": 4.27}, {"member": "93.4°, Σ17 (334)[1-10] symmetric tilt boundary", "note": "r²SCAN gives bulk iron a moment of 2.65 μB, where our other three methods give 2.0 to 2.2, so it's the outlier in magnetism, though it's the main method here.", "r²SCAN": 4.03, "PBEsol": 4.71, "RPBE": 3.34}, {"member": "109.5°, Σ3 (111)[1-10] symmetric tilt boundary", "note": "r²SCAN gives bulk iron a moment of 2.65 μB, where our other three methods give 2.0 to 2.2, so it's the outlier in magnetism, though it's the main method here. Few or none of the search's random starts led straight to this form, so a lower one may well exist.", "r²SCAN": 4.06, "PBEsol": 4.75, "RPBE": 3.35}, {"member": "129.5°, Σ11 (332)[1-10] symmetric tilt boundary", "note": "r²SCAN gives bulk iron a moment of 2.65 μB, where our other three methods give 2.0 to 2.2, so it's the outlier in magnetism, though it's the main method here.", "r²SCAN": 4.09, "PBEsol": 4.91, "RPBE": 3.41}, {"member": "141.1°, Σ9 (221)[1-10] symmetric tilt boundary", "note": "r²SCAN gives bulk iron a moment of 2.65 μB, where our other three methods give 2.0 to 2.2, so it's the outlier in magnetism, though it's the main method here.", "r²SCAN": 3.92, "PBEsol": 4.57, "RPBE": 3.12}, {"member": "148.4°, Σ27 (552)[1-10] symmetric tilt boundary", "note": "r²SCAN gives bulk iron a moment of 2.65 μB, where our other three methods give 2.0 to 2.2, so it's the outlier in magnetism, though it's the main method here.", "r²SCAN": 3.91, "PBEsol": 4.39, "RPBE": 3.14}], "agreement": {"margin": 0.04, "PBEsol against r²SCAN": {"on_each_member's_sign": {"agree": 9, "disagree": 0}, "on_each_pair's_order": {"agree": 23, "disagree": 6, "too_close_to_tell": 7}, "mean_difference": 0.773, "mean_absolute_difference_as_percent_of_the_mean_size": 19.3, "mean_absolute_difference_in_changes_between_members_as_percent_of_their_mean_size": 50.9}, "RPBE against r²SCAN": {"on_each_member's_sign": {"agree": 9, "disagree": 0}, "on_each_pair's_order": {"agree": 26, "disagree": 4, "too_close_to_tell": 6}, "mean_difference": -0.649, "mean_absolute_difference_as_percent_of_the_mean_size": 16.2, "mean_absolute_difference_in_changes_between_members_as_percent_of_their_mean_size": 34.8}}}, {"quantity": "the excess volume, in Å³/Å²", "methods_and_checks": ["DFT at 0 K in the DFT code, on the lowest form that a search with potentials found, but for any that was set aside. The parted faces keep the boundary's repeat, with no larger reconstruction, and may keep part of the boundary. This sort missed its lab check, of clean boundaries in metals. The median of three of our higher-energy boundaries stood for a polycrystal. The energies were measured hot, and ours are at 0 K. Works of separation are unchecked."], "members": [{"member": "26.5°, Σ19 (116)[1-10] symmetric tilt boundary", "note": "r²SCAN gives bulk iron a moment of 2.65 μB, where our other three methods give 2.0 to 2.2, so it's the outlier in magnetism, though it's the main method here.", "r²SCAN": 0.24}, {"member": "38.9°, Σ9 (114)[1-10] symmetric tilt boundary", "note": "r²SCAN gives bulk iron a moment of 2.65 μB, where our other three methods give 2.0 to 2.2, so it's the outlier in magnetism, though it's the main method here.", "r²SCAN": 0.28}, {"member": "50.5°, Σ11 (113)[1-10] symmetric tilt boundary", "note": "r²SCAN gives bulk iron a moment of 2.65 μB, where our other three methods give 2.0 to 2.2, so it's the outlier in magnetism, though it's the main method here.", "r²SCAN": 0.31}, {"member": "70.5°, Σ3 (112)[1-10] symmetric tilt boundary", "note": "r²SCAN gives bulk iron a moment of 2.65 μB, where our other three methods give 2.0 to 2.2, so it's the outlier in magnetism, though it's the main method here.", "r²SCAN": 0.1}, {"member": "93.4°, Σ17 (334)[1-10] symmetric tilt boundary", "note": "r²SCAN gives bulk iron a moment of 2.65 μB, where our other three methods give 2.0 to 2.2, so it's the outlier in magnetism, though it's the main method here.", "r²SCAN": 0.22}, {"member": "109.5°, Σ3 (111)[1-10] symmetric tilt boundary", "note": "r²SCAN gives bulk iron a moment of 2.65 μB, where our other three methods give 2.0 to 2.2, so it's the outlier in magnetism, though it's the main method here. Few or none of the search's random starts led straight to this form, so a lower one may well exist.", "r²SCAN": 0.3}, {"member": "129.5°, Σ11 (332)[1-10] symmetric tilt boundary", "note": "r²SCAN gives bulk iron a moment of 2.65 μB, where our other three methods give 2.0 to 2.2, so it's the outlier in magnetism, though it's the main method here.", "r²SCAN": 0.2}, {"member": "141.1°, Σ9 (221)[1-10] symmetric tilt boundary", "note": "r²SCAN gives bulk iron a moment of 2.65 μB, where our other three methods give 2.0 to 2.2, so it's the outlier in magnetism, though it's the main method here.", "r²SCAN": 0.21}, {"member": "148.4°, Σ27 (552)[1-10] symmetric tilt boundary", "note": "r²SCAN gives bulk iron a moment of 2.65 μB, where our other three methods give 2.0 to 2.2, so it's the outlier in magnetism, though it's the main method here.", "r²SCAN": 0.22}]}]}